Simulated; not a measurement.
{"formula": "CuPdTeO6", "space_group": "C2/c", "property": "lattice thermal conductivity", "of": {"temperature_K": 600}, "method": {"name": "the phonons' Boltzmann equation with three-phonon, four-phonon and isotope scattering but none by spins, and wave-like tunnelling between branches, on forces from r²SCAN", "program": "The DFT code, phono3py 4.13 and FourPhonon 1.3, with our own scripts for the force constants", "known_error": "In our test of r²SCAN near 300 K on 44 crystals that are bonded in three dimensions, it lay typically 13% above single crystals' measured values and 50% above polycrystals', and one in ten was off by a factor of 2. None of those was a metal or a magnet, or held hydrogen."}, "notes": ["The crystal is taken as perfectly ordered, and any mixing of its elements on one kind of site, as in a solid solution, would usually lower the conductivity, and greatly if their masses differ widely.", "The conductivity is a mean over directions, for the perfect lattice as it is at 0 K, whether or not that survives to this temperature.", "The force constants were fitted to the forces in 40 randomly displaced supercells, with Born charges found by perturbation theory with PBEsol+U, on the crystal as relaxed in that, with a U of 7 eV on Cu.", "The forces are those of the antiferromagnetic state that was calculated, at 0 K. Heat that the spins carry is left out, and so is their scattering of phonons. That scattering would lower the lattice's part, above all where the spins are disordered. In our test at 300 K, MnF₂, MnO and MnTe, and NiO and Fe₂O₃ with a U, came out at 0.7 to 1.4 times their measured conductivities, but Cr₂O₃ at 3.4 times.", "The strongest bonds set the cubic forces' share, which says little of a loosely held atom.", "The carriers' medians are weighted by the heat that each mode carries, and that of the free path needn't be the product of the other two. These medians follow whichever modes still carry the heat, so more scattering can raise them.", "The carriers' speed along a direction is only its part that way, and the figures that name no direction are of the mean.", "Branches are counted from the lowest at each wavevector.", "The phonons' mesh has 350 wavevectors, and a listed mode's share of the heat is that of all its equivalent wavevectors together. The modes nearest Γ also stand for the longer waves that the mesh misses, so their shares, and those of the lowest frequencies, depend on the mesh. The four-phonon rates are sampled at random, so the lifetime and share of a mode that is scattered mostly that way can be far off.", "Tunnelling between branches is in the conductivity, and is left out of the shares of the heat and of the medians.", "An element's sites are numbered in the order in which the structure lists them.", "The heat capacity and the diffusivity too are the vibrations' alone.", "Wavevectors q are in the reciprocal axes of the conventional cell.", "The values leave out spin–orbit coupling.", "The remaining notes are on the crystal's structure and ground state.", "r²SCAN binds monovalent Cu in oxides too weakly against divalent Cu and the metal, by about 0.1 eV for each Cu atom in our test against measurement. So it makes Cu₂O unstable against CuO and Cu, though the real one is stable.", "r²SCAN can choose the wrong magnetic order, or give one to a crystal that really has none."], "caution": "The crystal's structure or ground state is in some doubt; see the notes after the results.", "structure": {"cell": {"a": 5.23, "b": 8.584, "c": 9, "beta": 96.23}, "sites": [["Cu", "4a", 0, 0, 0], ["Pd", "4e", 0, 0.3267, 0.25], ["Te", "4e", 0, 0.6629, 0.25], ["O", "8f", 0.1288, 0.4984, 0.134], ["O", "8f", 0.1544, 0.1794, 0.6318], ["O", "8f", 0.1683, 0.1677, 0.1272]], "relaxed_in": "r²SCAN", "starting_structure": "a calculated one from the Alexandria database"}, "values": {"conductivity_W_per_m_K": 5.0, "conductivity_by_axis_W_per_m_K": {"a": 5.7, "b": 6.2, "c": 2.9}, "principal_conductivities_W_per_m_K": [2.6, 6.2, 6.2], "isotopically_pure_conductivity_W_per_m_K": 5.1, "conductivity_in_100_nm_grains_W_per_m_K": 4.0, "conductivity_by_axis_within_one_100_nm_grain_W_per_m_K": {"a": 4.5, "b": 4.8, "c": 2.4}, "frequency_below_which_heat_is_carried_in_100_nm_grains_cm-1": {"50%": 85, "90%": 238}, "percent_of_heat_by_the_lowest_three_branches_in_100_nm_grains": 49, "lattice_thermal_diffusivity_mm2_per_s": 1.5, "isochoric_heat_capacity_MJ_per_m3_K": 3.4, "heat_carriers": {"median_free_path_nm": 16, "median_speed_km_per_s": 3.2, "median_lifetime_ps": 5.0, "percent_of_heat_capacity_that_carries_half_the_heat": 1.1}, "heat_carriers_along_the_best_direction": {"median_speed_km_per_s": 2.5, "median_lifetime_ps": 4.6, "percent_of_heat_capacity_that_carries_half_the_heat": 0.71}, "heat_carriers_along_the_worst_direction": {"median_speed_km_per_s": 1.6, "median_lifetime_ps": 5.1, "percent_of_heat_capacity_that_carries_half_the_heat": 0.61}, "frequency_below_which_heat_is_carried_cm-1": {"50%": 76, "90%": 209}, "percent_of_heat_by_frequency_cm-1": {"0 to 50": 25, "50 to 100": 42, "100 to 150": 15, "150 to 200": 8, "200 to 250": 4, "250 to 300": 2, "over 300": 4}, "percent_of_heat_by_branch": {"1": 14, "2": 26, "3": 17, "4": 7, "5": 8, "6": 2, "7 to 54": 26}, "modes_that_carry_the_most_heat": [{"branch": 2, "at": "q = (0, 1/5, 0)", "equivalent_wavevectors": 2, "frequency_cm-1": 27, "speed_km_per_s": 3.3, "lifetime_ps": 68, "percent_of_heat": 3.4}, {"branch": 3, "at": "q = (0, 1/5, 0)", "equivalent_wavevectors": 2, "frequency_cm-1": 55, "speed_km_per_s": 7.0, "lifetime_ps": 15, "percent_of_heat": 3.3}, {"branch": 2, "at": "q = (1/7, 1/5, 0)", "equivalent_wavevectors": 4, "frequency_cm-1": 46, "speed_km_per_s": 3.7, "lifetime_ps": 24, "percent_of_heat": 2.9}, {"branch": 2, "at": "q = (1/7, 0, 0)", "equivalent_wavevectors": 2, "frequency_cm-1": 32, "speed_km_per_s": 3.5, "lifetime_ps": 32, "percent_of_heat": 2.2}, {"branch": 2, "at": "q = (0, 1/5, 1/5)", "equivalent_wavevectors": 4, "frequency_cm-1": 38, "speed_km_per_s": 4.1, "lifetime_ps": 17, "percent_of_heat": 2.2}, {"branch": 3, "at": "q = (0, 0, 1/5)", "equivalent_wavevectors": 2, "frequency_cm-1": 39, "speed_km_per_s": 5.4, "lifetime_ps": 16, "percent_of_heat": 2.0}, {"branch": 1, "at": "q = (0, 1/5, 1/5)", "equivalent_wavevectors": 4, "frequency_cm-1": 29, "speed_km_per_s": 3.2, "lifetime_ps": 23, "percent_of_heat": 1.9}, {"branch": 3, "at": "q = (1/7, 0, −1/5)", "equivalent_wavevectors": 2, "frequency_cm-1": 53, "speed_km_per_s": 5.7, "lifetime_ps": 12, "percent_of_heat": 1.8}], "heat_capacity_weighted_anharmonic_linewidth_percent_of_frequency": 2.2, "cubic_forces_at_classical_thermal_displacements_percent_of_harmonic": 19, "four_phonon_percent_of_heat_carrying_phonons_scattering": 18, "tunnelling_percent_of_conductivity": 9}, "ground_state": {"method": "r²SCAN", "program": "dft", "energy_above_hull_meV_per_atom": 12, "magnetic_order": "antiferromagnetic", "kind_of_order_is_decided_in_this_method": false}, "notes_on_the_results": {"notes": ["The direction of the lowest principal value lies 15° from c.", "The conductivity would be 28% higher without four-phonon scattering, and 1% lower in the relaxation-time approximation.", "Our own correction for the longest sound waves, which phono3py's mesh samples poorly, gives 12% of the conductivity.", "The grains' walls are taken to scatter every phonon. The conductivity in grains includes 0.46 W/(m K) of tunnelling, which was calculated again with the walls' scattering added to the modes' widths. The values by axis within one grain include tunnelling.", "Tunnelling isn't calculated again for the mean values without four-phonon scattering and with one isotope of each element, but is held at 0.46 W/(m K).", "By the fitted force constants, the lowest optical mode at Γ is 61 cm⁻¹, moving the atoms mostly along a, with 40% of its kinetic energy on Te, 33% on Pd and 27% on O (13% on O1); and the lowest mode of the waves that double the cell, at q = (0, 0, 1/2), is 35 cm⁻¹, with 36% of its kinetic energy on Te, 28% on Pd, 25% on O and 11% on Cu. Under 40 cm⁻¹ the fit can be off by tens of cm⁻¹, and can hide a weak instability. A mode can be low because its atoms are heavy, so these shares needn't show which atom is held most loosely.", "A separate calculation of its harmonic spectrum, by frozen waves, found no imaginary mode at its own wavevectors.", "The remaining notes are on the crystal's structure and ground state.", "The crystal's relaxation began in space group P-31c with 18 atoms in the primitive cell, and didn't keep that symmetry.", "Against the structure on which the magnetic orders were first compared, the lowest one's relaxation strains the crystal by up to 7.6% and shifts atoms by up to 0.14 Å.", "Without a U, the gap in r²SCAN of a compound with moments on an open d shell can be several times too narrow."]}, "run_times": {"this_property": ["Drawing of randomly displaced supercells: 3 s on 4 vCPUs (Intel Xeon).", "r²SCAN single point, 44 runs (spin-polarised): from 45 s (144 atoms, 4 k-points) to 4.2 min (108 atoms, 18 k-points) on 16 vCPUs, summing to 65 min.", "PBEsol+U single point, 5 runs (spin-polarised): from 16 s (36 atoms, 24 k-points) to 56 s (36 atoms, 128 k-points) on 16 vCPUs (AMD EPYC), summing to 2.7 min.", "PBEsol+U search for the lowest filling of the orbitals (36 atoms, 12 k-points, spin-polarised, light settings): 2.3 min on 4 vCPUs (AMD EPYC).", "PBEsol+U relaxation (36 atoms, 54 k-points, spin-polarised, 6 steps): 36 s on 16 vCPUs (AMD EPYC).", "PBEsol+U single point with band energies, 3 runs (18 atoms, 196 k-points, spin-polarised): from 21 s (bands at 34 k-points) to 44 s (bands at 369 k-points) on 16 vCPUs (AMD EPYC), summing to 88 s.", "PBEsol+U DFPT permittivity and Born charges with their ground state (18 atoms, 196 k-points, further k-points of its own for the field's response, spin-polarised): 2.6 min on 16 vCPUs (AMD EPYC).", "phono3py and FourPhonon, phonon Boltzmann transport with three-phonon scattering and randomly sampled four-phonon processes, after a fit of force constants to given forces (18 atoms, 350 three-phonon q-points): 4.4 min on 16 vCPUs (AMD EPYC).", "Together these used 21 vCPU-hours."]}}